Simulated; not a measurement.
{"formula": "PtRhO4", "space_group": "P2/m", "property": "band gap", "method": {"name": "HSE06, without phonons or spin–orbit coupling", "program": "dft", "known_error": "In our tests HSE06 and r²SCAN disagreed on which magnets are half-metals, as on Co₂MnSi and Co₂FeSi, and we have no test of one spin's gap against measurement."}, "notes": ["HSE06 exaggerates a metal's splitting of the spins, and can make a half-metal of one that really has no such gap, or no moments.", "The calculation keeps the crystal's symmetry, so it could miss a gap that needs orbitals or charges to order, or atoms to pair.", "Spin–orbit coupling, which is left out, can open a gap in a partly filled 4d or 5d shell.", "An atomic sphere holds only a third to three quarters of a 4d or 5d ion's spin.", "The remaining notes are on the crystal's structure and ground state.", "Without a U, r²SCAN can turn an insulating oxide or halide with moments into a metal.", "The magnetic orders were compared without spin–orbit coupling, which is strong on Rh, and can change which is lowest.", "r²SCAN can give a metal moments that are too large, or that the real one lacks, and can choose the wrong order."], "caution": "The crystal's structure or ground state is in some doubt; see the notes after the results.", "structure": {"cell": {"a": 4.426, "b": 3.119, "c": 4.594, "beta": 90.11}, "sites": [["Pt", "1a", 0, 0, 0], ["Rh", "1h", 0.5, 0.5, 0.5], ["O", "2m", 0.2817, 0, 0.3341], ["O", "2n", 0.2238, 0.5, 0.836]], "relaxed_in": "r²SCAN", "starting_structure": "a calculated one from the Open Quantum Materials Database"}, "values": {"band_gap_eV": 0.0, "sizes_of_the_largest_moments_within_atomic_spheres_μB": {"Rh": 0.48, "O": 0.1}}, "ground_state": {"method": "r²SCAN", "program": "dft", "energy_above_hull_meV_per_atom": 11, "band_gap_eV": 0.0, "band_gap_with_spin_orbit_eV": 0.0, "magnetic_order": "ferromagnetic", "kind_of_order_is_decided_in_this_method": false}, "notes_on_the_results": {"notes": ["It is a half-metal in HSE06: the majority spin has a gap of 1.46 eV, with the Fermi level about 0.5 eV above the gap's lower edge.", "In r²SCAN it is a half-metal too.", "The remaining notes are on the crystal's structure and ground state.", "The magnetic order is undecided, since the lowest states are too close to rank with confidence."]}, "run_times": {"this_property": ["HSE06 single point with band energies, 2 runs (6 atoms, 216 k-points, bands at 14 k-points, spin-polarised): 24 to 39 s each on 16 vCPUs (AMD EPYC).", "PBEsol+U single point, 6 runs (6 atoms, 48 k-points, spin-polarised): 5 to 9 s each on 4 vCPUs, summing to 44 s.", "PBEsol+U search for the lowest filling of the orbitals (6 atoms, 48 k-points, spin-polarised, light settings): 6 s on 4 vCPUs (Intel Xeon).", "Together these used 20 vCPU-minutes."]}}